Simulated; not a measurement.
{"formula": "NbO(PO4)", "space_group": "Cc", "property": "refractive index and optical absorption", "method": {"name": "r²SCAN by independent particles, moved to HSE06's gap, without excitons, local fields, phonons or spin–orbit coupling", "program": "dft", "known_error": "In our tests on 54 crystals with direct gaps over 1.2 eV, it missed the refractive index measured below the gap by 3% on average, while Abbe numbers were about a quarter too high, and absorption near the edge was often only half the measured."}, "notes": ["The onsets share the error of HSE06's gap. In our tests on 35 oxides of early transition metals to which it gave over 4 eV, HSE06's gap was always wider than the measured one, mostly an edge of absorption, by 1.0 eV on average.", "Coordinates of k are in the reciprocal axes of the conventional cell.", "The remaining notes are on the crystal's structure and ground state.", "In a wide-gap oxide of Ti, V, Nb, Ta, Mo or W, the gap in r²SCAN is typically 0 to 15% below the measured edge of absorption, by our tests."], "structure": {"cell": {"a": 7.483, "b": 7.35, "c": 7.514, "beta": 119.33}, "sites": [["Nb", "4a", 0, 0.2383, 0], ["P", "4a", 0.2231, 0.3731, 0.7243], ["O", "4a", 0.0584, 0.4967, 0.5609], ["O", "4a", 0.1264, 0.2518, 0.8186], ["O", "4a", 0.225, 0.1735, 0.2256], ["O", "4a", 0.3172, 0.2543, 0.6253], ["O", "4a", 0.3917, 0.4908, 0.8924]], "relaxed_in": "r²SCAN", "starting_structure": "a calculated one from the Open Quantum Materials Database"}, "values": {"refractive_index_at_long_wavelengths": 1.9, "electronic_permittivity": 3.6, "refractive_index_at_589_nm": 1.94, "refractive_index_at_589_nm_by_polarisation": {"at 29° from a": 1.88, "along b": 1.89, "at 59° from c": 2.05}, "birefringence_at_long_wavelengths": 0.159, "birefringence_at_589_nm": 0.173, "abbe_number": 29, "onset_of_direct_absorption_at_1_per_μm_eV": 5.01, "onset_above_band_gap_eV": 0.19, "onset_of_direct_absorption_at_10_per_μm_eV": 5.33, "direct_absorption_at_589_nm_per_μm": 0, "efficiency_of_an_ideal_solar_cell_0.5_μm_thick_by_direct_absorption_percent": 0.0}, "ground_state": {"method": "r²SCAN", "program": "dft", "energy_above_hull_meV_per_atom": 11, "magnetic_order": "none"}, "notes_on_the_results": {"notes": ["Every transition is moved up by 1.15 eV, which makes the least direct gap 4.96 eV, as in HSE06. The band gap in HSE06 is 4.82 eV, and without phonons nothing is absorbed between the two.", "The transition across r²SCAN's least direct gap, at the zone-boundary point k = (0.5, 0.5, −0.5), is weak: its Kane energy 2|p|²/m is 0.03 eV, as a mean over polarisations. The first transition at that point whose mean Kane energy is 1 eV or more lies 0.54 eV higher.", "The polarisations' onsets lie close together: their spread, from where one reaches 1 per μm to where all do, is 0.03 eV.", "Up to 12 eV, the mean ε₂, smoothed by 0.1 eV, has peaks of 6.7 at 6.3 eV and 3.3 at 10.4 eV.", "The remaining notes are on the crystal's structure and ground state.", "The crystal lies 11 meV per atom above another structure of this formula, a measured one (COD 8103499) in space group P2_1/c."]}, "run_times": {"this_property": ["HSE06 single point with band energies (14 atoms, 45 k-points, bands at 5 k-points): 18 s on 16 vCPUs (AMD EPYC).", "r²SCAN single point with independent-particle optics (14 atoms, 96 k-points, 48-point k-mesh for the optics, 99 bands, k·p interpolation between the k-points): 58 s on 4 vCPUs (AMD EPYC).", "r²SCAN single point with independent-particle optics (14 atoms, 96 k-points, 1 k-point for the optics, 34 empty bands): 22 s on 4 vCPUs (AMD EPYC).", "Together these used 10 vCPU-minutes."]}}